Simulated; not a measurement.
{"formula": "Cu2TeSe", "space_group": "R3m", "property": "plasma frequency and Fermi velocity", "method": {"name": "r²SCAN", "program": "The DFT code and BoltzTraP2 26.3.1", "known_error": "In our tests on 28 metals, its plasma frequencies missed the measured ones by 13% in the median and were mostly too high, most of all in the magnets Fe and FeSn, at 1.7 and 2.6 times the measured."}, "notes": ["BoltzTraP2 interpolated the bands from 266 irreducible k-points. The sums over the Fermi surface are at 300 K, without spin–orbit coupling. The plasma frequency is Drude's, unscreened. All electrons are taken to have one mean free path λ, which isn't calculated. Correlations that make electrons heavier are left out."], "caution": "The crystal's structure or ground state is in some doubt; see the notes after the results.", "values": {"plasma_frequency_eV": 5.24, "rms_fermi_velocity_1e5_m_per_s": 5.42, "resistivity_times_mean_free_path_1e-16_ohm_m2": 10.1, "lowest_plasma_frequency_eV": 4.82, "highest_plasma_frequency_eV": 5.44, "resistivity_times_mean_free_path_along_best_axis_1e-16_ohm_m2": 9.42, "resistivity_times_mean_free_path_along_worst_axis_1e-16_ohm_m2": 11.7}, "structure": {"cell": {"a": 3.966, "c": 19.711}, "sites": [["Cu", "3a", 0, 0, 0], ["Cu", "3a", 0, 0, 0.4838], ["Te", "3a", 0, 0, 0.6133], ["Se", "3a", 0, 0, 0.1182]], "relaxed_in": "r²SCAN", "starting_structure": "a calculated one from the Alexandria database"}, "ground_state": {"method": "r²SCAN", "program": "dft", "energy_above_hull_meV_per_atom": 30, "magnetic_order": "none"}, "notes_on_the_results": {"notes": ["The plasma frequency is 5.44 eV in the ab plane and 4.82 along c, with a root mean square of 5.24. On their own k-mesh, these sums have 0.80 states per eV and atom at the Fermi level.", "The resistivity times λ is 9.42 × 10⁻¹⁶ Ω m² in the ab plane and 11.7 along c, with a harmonic mean of 10.1.", "The remaining notes are on the crystal's structure and ground state.", "Another structure of this formula, one from Alexandria in space group I-42d, lies 5 meV per atom below the crystal."]}, "run_times": {"this_property": ["r²SCAN single point with band energies, 3 runs (4 atoms, 500 k-points): from 13 s (bands at 98 k-points) to 32 s (bands at 320 k-points) on 4 vCPUs (AMD EPYC), summing to 62 s.", "BoltzTraP2, band interpolation and Boltzmann transport, 2 runs (4 atoms, 5 bands): 8 s (266 irreducible k-points) and 9 s (98 irreducible k-points) on 4 vCPUs (AMD EPYC).", "Together these used 5.3 vCPU-minutes."]}}